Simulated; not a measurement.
{"series": "A molecule breaks one of a surface atom's bonds (the etchant: X₂; the proton's relay: none; the surface: Si(111), with one H on each top Si atom; the site: 1; the bond: to *Si (a back bond); the atom's end groups: X₃; the atom's bonds to the solid: 1; the earlier steps: 2 × HX)", "what_changes": "the halogen X", "about": "These values are gathered from the members' own records, and the series may have further members that aren't given here. A pair of members is compared in the methods that have both. The methods disagree on it if two put it in opposite orders, each by more than any stated margin, and it's otherwise too close to tell if one is within that margin. Signs are counted likewise. A percentage is null where the mean size is within the margin. Agreement between methods doesn't show that they're right.", "quantities": [{"quantity": "the reaction energy, in eV", "methods_and_checks": ["Plane-wave PAW DFT on slabs in the DFT code, with no zero-point terms. A learned potential proposed the structures, r²SCAN+rVV10 converged them, and any other method is a single point on those. Where 17 saddles from the same search were set against experiments, mostly for small molecules on silicon and metals, r²SCAN+rVV10's energy from the gas was off by 0.38 eV on average (70% of their mean size), and too low in 16. Against seven measured activation energies of eliminations from silanes, halodisilanes and germanes in the gas, r²SCAN+rVV10 with zero-point terms was off by 0.18 eV on average (8%), and missed our mark on the changes between like reactions (0.28 eV off, or about 100% of their mean size). On those molecules ωB97M-V (7%) and CCSD(T) (5%) met our marks. The highest step of one atom's removal didn't predict the measured activation energies of eight whole etches of Si and SiO₂, and missed our mark. Three of those, all by halogens or their atoms, had a stage for which no path to a stable product was found, and the other five were off by 0.8 eV on average (about 80%). RPBE has no dispersion term, so can put a state that dispersion binds, as it does a large adsorbed molecule, far too high. The methods' agreement is therefore also counted without it."], "members": [{"member": "F", "note": "Its own record lists a doubt. A search for the etchant's first reaction there has a record of its own. Earlier steps left its group in a pit, and the value includes the relief of any strain there.", "r²SCAN+rVV10": -8.12, "HSE06-D3(BJ)": -7.89, "rev-vdW-DF2": -7.73, "RPBE": -7.9, "ωB97M-V": -8.16}, {"member": "Cl", "note": "Its own record lists a doubt. A search for the etchant's first reaction there has a record of its own. Earlier steps left its group in a pit, and the value includes the relief of any strain there.", "r²SCAN+rVV10": -3.51, "HSE06-D3(BJ)": -3.19, "rev-vdW-DF2": -3.18, "RPBE": -3.72, "ωB97M-V": -3.4}], "agreement": {"margin": 0.03, "all methods but RPBE": {"on_each_member's_sign": {"agree": 2, "disagree": 0}, "on_each_pair's_order": {"agree": 1, "disagree": 0}}, "all methods": {"on_each_member's_sign": {"agree": 2, "disagree": 0}, "on_each_pair's_order": {"agree": 1, "disagree": 0}}, "HSE06-D3(BJ) against r²SCAN+rVV10": {"on_each_member's_sign": {"agree": 2, "disagree": 0}, "on_each_pair's_order": {"agree": 1, "disagree": 0}, "mean_difference": 0.275, "mean_absolute_difference_as_percent_of_the_mean_size": 4.7, "mean_absolute_difference_in_changes_between_members_as_percent_of_their_mean_size": 2.0}, "rev-vdW-DF2 against r²SCAN+rVV10": {"on_each_member's_sign": {"agree": 2, "disagree": 0}, "on_each_pair's_order": {"agree": 1, "disagree": 0}, "mean_difference": 0.36, "mean_absolute_difference_as_percent_of_the_mean_size": 6.2, "mean_absolute_difference_in_changes_between_members_as_percent_of_their_mean_size": 1.3}, "ωB97M-V against r²SCAN+rVV10": {"on_each_member's_sign": {"agree": 2, "disagree": 0}, "on_each_pair's_order": {"agree": 1, "disagree": 0}, "mean_difference": 0.035, "mean_absolute_difference_as_percent_of_the_mean_size": 1.3, "mean_absolute_difference_in_changes_between_members_as_percent_of_their_mean_size": 3.3}, "RPBE against r²SCAN+rVV10": {"on_each_member's_sign": {"agree": 2, "disagree": 0}, "on_each_pair's_order": {"agree": 1, "disagree": 0}, "mean_difference": 0.005, "mean_absolute_difference_as_percent_of_the_mean_size": 3.7, "mean_absolute_difference_in_changes_between_members_as_percent_of_their_mean_size": 9.3}}}]}